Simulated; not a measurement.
{"formula": "HoMnO3", "space_group": "P6_3cm", "property": "electric field gradients and quadrupole couplings", "method": {"name": "r²SCAN+U (U = 1.7 eV on Mn)", "program": "our DFT code", "known_error": "In our tests on 74 crystals, none a known magnet or with a U, 83 quadrupole couplings lay typically 10% from the measured ones, but small ones can be far off, and in four salts with nearly degenerate d orbitals Fe's Mössbauer splittings were mostly 1.6 to 3 times too large."}, "notes": ["The gradients are for atoms at rest. Vzz is the tensor's principal value of largest size. A coupling is the size of eQVzz/h, for the isotope's tabulated quadrupole moment Q (Stone, IAEA, INDC(NDS)-0833, 2021). A site's number counts its element's sites in the structure's order.", "Any hyperfine field from the 4f moments of Ho is left out.", "The remaining notes are on the crystal's structure and ground state.", "Ho is calculated as trivalent, with its 4f electrons held in the core, so their moment and levels are left out. Its PAW file is pslibrary's, regenerated with an added f projector that was set by agreement with VASP.", "In our tests on oxides, the gap in r²SCAN with a U missed measured ones by 0.5 eV on average, and was about as often too wide as too narrow.", "r²SCAN+U can choose the wrong magnetic order, or give one to a crystal that really has none."], "caution": "The crystal's structure or ground state is in some doubt; see the notes after the results.", "values": {"sites": {"Ho1": {"Vzz_1e21_V_per_m2": null}, "Ho2": {"Vzz_1e21_V_per_m2": null}, "Mn": {"Vzz_1e21_V_per_m2": 0.94, "asymmetry": 0.34, "isotope": "55Mn", "quadrupole_coupling_size_MHz": 7.53, "highest_NQR_line_MHz": 2.21}, "O1": {"Vzz_1e21_V_per_m2": -7.43, "asymmetry": 0.02, "isotope": "17O", "quadrupole_coupling_size_MHz": 4.6, "highest_NQR_line_MHz": 1.38}, "O2": {"Vzz_1e21_V_per_m2": -6.89, "asymmetry": 0.03, "isotope": "17O", "quadrupole_coupling_size_MHz": 4.27, "highest_NQR_line_MHz": 1.28}, "O3": {"Vzz_1e21_V_per_m2": 4.54, "asymmetry": 0.16, "isotope": "17O", "quadrupole_coupling_size_MHz": 2.81, "highest_NQR_line_MHz": 0.839}, "O4": {"Vzz_1e21_V_per_m2": 4.56, "asymmetry": 0.08, "isotope": "17O", "quadrupole_coupling_size_MHz": 2.83, "highest_NQR_line_MHz": 0.846}}}, "structure": {"cell": {"a": 6.103, "c": 11.412}, "sites": [["Ho", "2a", 0, 0, 0], ["Ho", "4b", "1/3", "2/3", 0.0455], ["Mn", "6c", 0.3336, 0, 0.2759], ["O", "2a", 0, 0, 0.3001], ["O", "4b", "1/3", "2/3", 0.2553], ["O", "6c", 0.3054, 0, 0.1122], ["O", "6c", 0.3606, 0, 0.4394]], "relaxed_in": "r²SCAN+U (U = 1.7 eV on Mn)", "starting_structure": "a measured one from the Crystallography Open Database"}, "ground_state": {"method": "r²SCAN+U", "program": "our DFT code", "energy_above_hull_meV_per_atom": 0, "magnetic_order_without_4f_moments": "ferrimagnetic", "kind_of_order_is_decided_in_this_method": false}, "notes_on_the_results": {"notes": ["In 10²¹ V/m², Vzz comes out as −1.01 (asymmetry 0.07) at Ho1 and +11.5 (asymmetry 0.01) at Ho2. That isn't given as a value, since the 4f electrons are frozen as a round shell, which leaves out their own gradient.", "By Löwdin's projections, Mn's d orbitals hold 5.06 electrons, and dxy + dx²−y² − (dxz + dyz)/2 − dz² is +0.26, with z along the axis of Vzz. These counts move charge from anions to cations, so they compare only between sites with like neighbours, and to about 0.03 electron. A positive imbalance makes Vzz more positive, but uneven p orbitals, which aren't counted, often outweigh it.", "The gradients are those of the magnetic state, whose order, uneven filling of the orbitals or slight distortion can give a site a gradient or an asymmetry that the structure's symmetry forbids. Where it makes a site's atoms differ, the largest is given. Vzz runs from −0.71 to +0.94 at Mn. An NQR line leaves out the hyperfine field of that order, which would split it.", "The remaining notes are on the crystal's structure and ground state.", "The magnetic order is undecided, since the lowest states are too close to rank with confidence.", "The gap depends on the order: in r²SCAN+U and on the same k-points, another state, with opposed spins and no net moment, has a gap that is 0.06 eV wider.", "The electrons with a U may settle in several states, and this is the lowest that a search found in this cell."]}, "run_times": {"this_property": ["Our DFT code, r²SCAN+U single point with electric field gradients (30 atoms, 320 k-points, spin-polarised): 95 s on 16 vCPUs (AMD EPYC).", "Our DFT code, r²SCAN+U single point (30 atoms, 320 k-points, spin-polarised): 5.3 min on 16 vCPUs (Intel Xeon).", "Together these used 1.8 vCPU-hours."]}}